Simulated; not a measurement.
{"formula": "Cu2WS4", "space_group": "I-42m", "property": "point defect", "of": {"defect": "W on S's site"}, "method": {"name": "r²SCAN+rVV10 supercell at one k-point, searched from several starting structures in PBEsol, corrected for its size, and set against HSE06's band edges", "program": "VASP 6.6.1, with our DFT code for the band edges and the permittivity, and pydefect 0.10.1 for the correction"}, "notes": ["Charges from +4 to −4 were calculated, in a supercell of 56 atoms whose images lie 10.8 Å apart. There, at one mean-value k-point, away from Γ, VASP relaxed 33 defect structures with PBEsol, and then, with r²SCAN+rVV10, the best at each charge that the defect held. A relaxation stops, often at its first step in the second functional, once it is predicted to gain under 4 meV more in the first or 8 meV in the second, and that gain is counted. One that runs out of steps may have up to 50 meV left. The size correction (after Kumagai and Oba) uses a static permittivity of 5.0 to 7.5 by axis.", "The remaining notes are on the crystal's structure and ground state.", "r²SCAN+rVV10 puts Cu's and Ag's filled d levels too high, so such a compound's gap is typically 0.6 to 1.1 eV too narrow, and can close."], "caution": "Some of these results are doubtful; see the notes after them.", "values": {"host_band_gap_eV": 2.33, "stable_charges": [2, 1, 0, -1], "further_charges_may_be_stable": true, "transition_levels": [{"charges": "+2/+1", "above_valence_band_eV": null, "below_conduction_band_eV": null}, {"charges": "+1/0", "above_valence_band_eV": 0.98, "below_conduction_band_eV": 1.35}, {"charges": "0/-1", "above_valence_band_eV": 1.72, "below_conduction_band_eV": 0.61}], "formation_energy_with_fermi_level_at_valence_band_top_eV": {"+3": 6.64, "+2": 6.23, "+1": 6.6, "0": 7.57, "-1": 9.3}, "formation_energy_with_fermi_level_in_mid_gap_eV": 7.57, "growth_for_these_energies": {"favours_the_defect": "most", "chemical_potentials_from_elements_at_0_K_eV": {"W": -1.93, "S": -0.41}, "in_equilibrium_with": ["the phases into which the crystal would decompose, in its place", "solid WS₂ from the Materials Project", "solid CuS from our own calculations", "solid Cu₃S₂ (structure by analogy)"]}, "opposite_growth": {"chemical_potentials_from_elements_at_0_K_eV": {"W": -2.63, "S": -0.06}, "in_equilibrium_with": ["the phases into which the crystal would decompose, in its place", "solid WS₂ from the Materials Project", "solid CuS from our own calculations", "solid CuS₂ from the Materials Project"], "adds_to_formation_energy_eV": 1.05}, "unpaired_electrons": {"+2": 2, "+1": null, "0": 2, "-1": 1}}, "structure": {"cell": {"a": 5.393, "c": 10.119}, "sites": [["Cu", "4c", 0, 0.5, 0], ["W", "2a", 0, 0, 0], ["S", "8i", 0.239, 0.239, 0.1274]], "relaxed_in": "r²SCAN+rVV10", "starting_structure": "a measured one from the Crystallography Open Database"}, "ground_state": {"method": "r²SCAN+rVV10", "program": "our DFT code", "energy_above_hull_meV_per_atom": 39, "magnetic_order": "none"}, "notes_on_the_results": {"notes": ["Aligned by the mean electrostatic potential, HSE06's valence-band top lies 0.50 eV below r²SCAN+rVV10's, and its conduction-band bottom 0.23 eV above r²SCAN+rVV10's, whose gap is 1.60 eV with the supercell's settings. These values leave out spin–orbit coupling, which narrows the ground state's gap by 0.02 eV. Unless it is said below, a deep level stays put while those edges move, so its depth changes by that edge's shift.", "It isn't clear whether one of its orbitals shifts with a band edge from r²SCAN to HSE06, which leaves its level (−1/−2) unsettled.", "At a charge of 0, with two unpaired electrons and 62% of the atoms' spin on one W, it has 4 S at 2.46 to 2.59 Å, 1 W at 2.63 Å and 2 Cu at 2.72 to 2.76 Å, where S had 1 W at 2.23 Å and 2 Cu at 2.30 Å, and lies 1.4 Å off the site, and 2 S atoms have moved 0.8 Å towards the defect's site. At a charge of −1, with one unpaired electron and 66% of the atoms' spin on one W, it has 4 S at 2.45 to 2.60 Å, 1 W at 2.59 Å and 2 Cu at 2.72 Å, where S had 1 W at 2.23 Å and 2 Cu at 2.30 Å, and lies 1.4 Å off the site, and 2 S atoms have moved 0.7 Å towards the defect's site. At a charge of +1, with three unpaired electrons and 57% of the atoms' spin on one W, it has 4 S at 2.46 to 2.55 Å, 1 W at 2.66 Å and 4 Cu at 2.76 to 2.97 Å, where S had 1 W at 2.23 Å and 2 Cu at 2.30 Å, and lies 1.5 Å off the site, and 2 S atoms have moved 0.8 Å towards the defect's site. At a charge of +2, with two unpaired electrons and 60% of the atoms' spin on one W, it has 4 S at 2.47 to 2.50 Å, 2 W at 2.67 to 2.97 Å and 4 Cu at 2.80 to 2.93 Å, where S had 1 W at 2.23 Å and 2 Cu at 2.30 Å, and lies 1.6 Å off the site, and 2 S atoms have moved 0.9 Å towards the defect's site. At a charge of −2, it has 4 S at 2.45 to 2.50 Å, 1 W at 2.56 Å and 2 Cu at 2.75 Å, where S had 1 W at 2.23 Å and 2 Cu at 2.30 Å, and lies 1.4 Å off the site, and 2 S atoms have moved 0.8 Å towards the defect's site.", "These energies put the crystal 39 meV per atom above its competing phases of other formulas, so it is taken as level with them, which narrows the chemical potentials' range or fixes them.", "At a charge of +1 the defect can capture an electron from the conduction-band bottom, which frees 1.35 eV. Its luminescence isn't settled, since the defect has no clear centre, which the size correction needs for a change of charge with the atoms held, so these numbers are only for information. The atoms then move, by 2.4 amu^½ Å in mass-weighted distance, and give 0.22 eV to phonons, so the emission peaks at 1.13 eV. Of that relaxation, 0.12 eV is the correction for the cell's size, mostly for the ions' polarisation beyond it. The motion and its forces are only those within the cell. By the forces that set off that motion, the phonons' mean energy is 24 meV. That makes the band 0.17 eV wide at half its height in the cold, and 0.26 eV at 300 K. The classical barrier to capture and the Huang–Rhys factor are too sensitive to the small forces that were left on the initial structure to be given. Any error in HSE06's gap passes into these energies. Stiff modes rule the phonons' mean energy, so a Huang–Rhys factor made from it would be a lower bound. This isn't the light of a transition within W's own d or f shells, which wasn't calculated. In our tests in GaN, this method's emission peaks were 0.15 to 0.9 eV too low.", "At a charge of +4 at least one starting structure didn't settle, or rearranged the whole cell, and is left out. Where W has a partly filled d or f shell, its levels are less sure, since r²SCAN misplaces such a shell. The spin isn't settled, since with one unpaired electron the charge of +1 lies only about 0.05 eV higher than with three.", "Where this defect's charge is +4, +3, +2, +1, −2 or −3, an atom has left its site, or a carrier lies some way off, so the defect has no clear centre. The size correction's point charge is then put at whichever of several places, among the defect's parts, makes the correction largest. One point charge describes so extended a defect only roughly, so those energies and their levels are less sure.", "The energy at a charge of −2 turns on whether one of its orbitals shifts with a band edge from r²SCAN to HSE06, so neither that nor its levels are settled. Whether a charge more negative than −1 is stable isn't known, since that turns on an energy that this method can't give.", "These numbers aren't settled, and are only for information. With the Fermi level at the valence-band top, the formation energy came out at 11.59 eV at a charge of −2 and 15.01 eV at −3. Counted from the valence-band top, the runs put the level (−1/−2) at 2.29 eV.", "At a charge of +3, where it isn't stable, the last carriers may be the band's own, which only so small a cell holds near the defect. The size correction reaches 2.1 eV, so the energy at a charge of +3 is less sure. The level (+2/+1) lies inside r²SCAN's own valence band, and would leave the gap if it moved with that edge to HSE06's. Each charge's spin was chosen at a k-point that splits degenerate levels, and in PBEsol unless another came close there, so a higher one may be the true one. An electron that might trap itself beside it wasn't sought. Only the nearest neighbours are listed, so longer bonds may be left out.", "Any figure here that rests on the energy at a charge of +4 or −2 or −3 may be only rough. The size correction takes the defect for one point charge, which fits at least one of its states there poorly.", "At one or more charges, the potentials at the distant atoms, on which the correction for the supercell's size is aligned, disagree among themselves. So that correction is unusually uncertain there, and the values that it's likeliest to spoil aren't given."], "on_the_method": {"known_error": "This sort of defect wasn't checked systematically, but donors' levels deeper than 0.1 eV were 0.4 eV from measured ones on average, and anion vacancies' 0.6 eV; formation energies were 0.5 eV off for Schottky and Frenkel pairs, nearly all in halides, and a like calculation of neutral oxygen vacancies was 0.8 eV off."}}, "run_times": {"this_property": ["Our DFT code, r²SCAN single point, 2 runs (7 atoms): 7 s (75 k-points) and 10 s (245 k-points) on 4 vCPUs (AMD EPYC).", "Our DFT code, r²SCAN single point with band energies, 3 runs (7 atoms, 75 k-points): from 9 s (bands at 12 k-points) to 14 s (bands at 63 k-points) on 4 vCPUs (AMD EPYC), summing to 34 s.", "Our DFT code, HSE06 single point with band energies (7 atoms, 75 k-points, bands at 5 k-points): 45 s on 16 vCPUs (AMD EPYC).", "Our DFT code, r²SCAN single point with band energies (7 atoms, 147 k-points, bands at 4 k-points): 9 s on 4 vCPUs (AMD EPYC).", "Our DFT code, r²SCAN DFPT Γ-point phonons, permittivity and Born charges with their ground state (7 atoms, 5×5×5 k-mesh, further k-points of its own for the field's response): 22 s on 16 vCPUs (AMD EPYC).", "pydefect, finite-size charge corrections, 37 runs: 2 to 3 s each on 4 vCPUs (AMD EPYC), summing to 78 s.", "Its runs, timed or not, include those on the perfect crystal, and any on an element, but not those behind its hull of competing phases."]}}